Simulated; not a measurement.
{"formula": "Mg2SnSiAs4", "space_group": "I-4", "property": "self-trapping of a carrier as a small polaron", "of": {"carrier": "electron"}, "method": {"name": "r²SCAN+rVV10 supercell at one k-point, searched from several distortions in PBEsol, with the carrier's self-interaction avoided by taking its energy from an orbital of the distorted, neutral cell and its forces from a run with a twentieth of it", "program": "VASP 6.6.1, with our DFT code for the permittivities", "known_error": "In 34 cases in oxides and halides, of which only three were free holes, it agreed with measurement on whether a carrier traps itself."}, "notes": ["A starting distortion around a single atom was calculated for Sn, and for no other element.", "Only a few of the crystal's bonds and sites were distorted, so a trap elsewhere isn't ruled out.", "The values leave out spin–orbit coupling.", "The remaining notes are on the crystal's structure and ground state.", "The gap in r²SCAN+rVV10 is typically 20 to 30% too narrow, by our tests."], "structure": {"cell": {"a": 5.979, "c": 11.294}, "sites": [["Mg", "2a", 0, 0, 0], ["Mg", "2c", 0, 0.5, 0.25], ["Sn", "2b", 0, 0, 0.5], ["Si", "2d", 0, 0.5, 0.75], ["As", "8g", 0.2297, 0.268, 0.8665]], "relaxed_in": "r²SCAN+rVV10", "starting_structure": "a calculated one from the Open Quantum Materials Database"}, "values": {"trapping_energy_eV": 0.0}, "ground_state": {"method": "r²SCAN+rVV10", "program": "our DFT code", "energy_above_hull_meV_per_atom": 3, "magnetic_order": "none"}, "notes_on_the_results": {"notes": ["The supercell has 48 atoms, and its images lie 11.0 Å apart. In that cell, at one mean-value k-point, away from Γ, VASP relaxed one starting distortion with PBEsol, in which it never bound the electron, and then that one with r²SCAN+rVV10. In r²SCAN+rVV10, at that k-point, the undistorted cell's lowest empty orbital is 55% on As and 36% on Sn, counting only what lies within spheres about the atoms, which would miss much of it if it is s-like.", "No self-trapped electron was found. From the likeliest starting structure it spread too far to count as localised in both functionals, even when the forces that it exerts on the atoms were artificially increased. So the trapping energy is given as 0. A large polaron, wider than the cell, isn't ruled out."]}, "run_times": {"this_property": ["Our DFT code, r²SCAN single point, 2 runs (8 atoms): 8 s (4×4×4 k-mesh) and 13 s (200 k-points) on 4 vCPUs (AMD EPYC).", "Our DFT code, r²SCAN single point with band energies, 2 runs (8 atoms, 4×4×4 k-mesh): 10 s (bands at 18 k-points) and 19 s (bands at 62 k-points) on 4 vCPUs (AMD EPYC).", "Our DFT code, r²SCAN DFPT Γ-point phonons, permittivity and Born charges with their ground state (8 atoms, 75 k-points, 7×7×7 k-mesh for the density and further k-points of its own for the field's response): 69 s on 16 vCPUs (AMD EPYC).", "pydefect, finite-size charge corrections: 3 s on 4 vCPUs (AMD EPYC)."]}}